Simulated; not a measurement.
{"material": "amorphous Zr₀.₉La₀.₁O₁.₉₅ on 4H-SiC", "family": "amorphous insulators on GaN and silicon carbide", "design": {"channel": "4H-SiC", "host": "Zr", "guest": "La", "share": 0.1, "nitrogen": 0}, "what": "one cell of amorphous Zr₀.₉La₀.₁O₁.₉₅", "formula": "La4Zr31O68", "method": "Quenched from the melt with the learned potential PET-MAD, which also gave the vibrations, and relaxed with its cell in r²SCAN (our DFT code). The gap with vibrations is from one snapshot, so its difference from the gap at rest is noisy. A gap is at Γ. It passes over one filled level for every 20 anions, and up to as many empty ones that are spread over fewer than ten atoms. The optical permittivity is from r²SCAN in VASP.", "check_against_measurements": {"summary": "Barriers for holes were compared with 18 photoemission values from three groups, mostly of simple oxides on GaN. A change of insulator within one group's values was 0.63 eV off, against 1.03 eV for predicting no change, but among the metal oxides alone it was hardly better than predicting no change. Barriers for electrons failed the same check (1.6 eV off, no better than no change), and oxynitrides, the interface's own dipole and the other properties are unchecked.", "properties": {"barrier for holes": {"bar": "missed, with an error in a change of 0.63 eV, where 0.5 was allowed and predicting no change gives 1.03", "least_change_taken_as_resolved": "0.65 eV"}}, "failed": {"barrier for electrons": "an error in a change of 1.63 eV, against a bar of 0.50 and 1.60 for predicting no change"}}, "known_limit": "Against 12 measured cases on GaN and SiC, ten of this method's conduction edges were within about 0.8 eV, as often high as low. MgO's was about 3 eV too low, and that of an oxide of Al and Ti 1.5 eV too high. So a change in the barrier for electrons between insulators was no better than predicting none.", "caveats": ["By our own rule, a cell is partly crystallised if its cations' strongest Bragg peak is over half a perfect crystal's. Glassy ones have 0.15 to 0.4 of it, and some lie between.", "The hybrid's gaps of these glasses can miss those of real films by about 2 eV either way. Silica's is 9.9 eV against a measured 8.9 (Afanas'ev and Stesmans, 2000), and MgO's barriers on GaN are 2.3 eV for holes and 0.1 for electrons, against a measured 1.2 and 2.8 (Supardan and colleagues, 2019)."], "quench_ps": 14.1, "partly_crystallised": false, "density_g_cm3": 5.364, "optical_permittivity_zz": 4.46, "gap_ev": {"r2scan": 4.221, "hse06": 5.308, "dielectric_dependent_pbe0": 5.829, "dielectric_dependent_pbe0_with_vibrations": 5.644}, "cations": {"La": {"anions_around": 8.25, "median_bond_angstrom": 2.569}, "Zr": {"anions_around": 6.548, "median_bond_angstrom": 2.128}}, "largest_force_left_ev_angstrom": 0.035, "structure_from_learned_potential": {"lattice_angstrom": [[11.142, 0.0, 0.0], [0.0, 11.142, 0.0], [0.0, 0.0, 11.142]], "sites_fractional": [["O", 0.693, 0.1058, 0.6206], ["Zr", 0.8575, 0.5399, 0.707], ["Zr", 0.1359, 0.2512, 0.3184], ["O", 0.7934, 0.643, 0.0897], ["Zr", 0.4026, 0.2028, 0.1577], ["O", 0.0278, 0.9133, 0.6022], ["O", 0.9585, 0.6922, 0.6858], ["Zr", 0.4969, 0.3519, 0.9212], ["O", 0.5158, 0.7314, 0.4603], ["O", 0.1718, 0.3951, 0.8509], ["Zr", 0.895, 0.0936, 0.964], ["O", 0.8086, 0.2671, 0.0003], ["O", 0.1703, 0.34, 0.4888], ["O", 0.827, 0.5939, 0.3179], ["Zr", 0.05, 0.8202, 0.7769], ["Zr", 0.7099, 0.2457, 0.1582], ["O", 0.7758, 0.2163, 0.3424], ["O", 0.3579, 0.3726, 0.6736], ["Zr", 0.8654, 0.0107, 0.6398], ["O", 0.0095, 0.7729, 0.9471], ["O", 0.7556, 0.8735, 0.6846], ["Zr", 0.6576, 0.6826, 0.9695], ["O", 0.3017, 0.6974, 0.174], ["O", 0.3998, 0.3936, 0.1488], ["O", 0.5589, 0.2513, 0.2749], ["O", 0.7712, 0.0807, 0.1345], ["O", 0.3432, 0.252, 0.9658], ["O", 0.5816, 0.3387, 0.7614], ["O", 0.8609, 0.0034, 0.4595], ["O", 0.3895, 0.4878, 0.4636], ["Zr", 0.1619, 0.3567, 0.0358], ["Zr", 0.27, 0.5185, 0.7508], ["Zr", 0.3199, 0.2453, 0.5378], ["O", 0.6015, 0.7517, 0.8098], ["O", 0.194, 0.1711, 0.6911], ["O", 0.0096, 0.1425, 0.2609], ["O", 0.3342, 0.2594, 0.3392], ["Zr", 0.6409, 0.1731, 0.4585], ["O", 0.0316, 0.6897, 0.1559], ["Zr", 0.5214, 0.4595, 0.6064], ["O", 0.5045, 0.2899, 0.5063], ["O", 0.8404, 0.3851, 0.812], ["O", 0.8791, 0.8546, 0.2636], ["O", 0.7437, 0.0931, 0.8461], ["O", 0.198, 0.682, 0.8346], ["Zr", 0.4008, 0.5648, 0.0851], ["La", 0.2606, 0.0549, 0.9393], ["O", 0.2818, 0.8492, 0.5397], ["O", 0.2702, 0.8549, 0.0085], ["Zr", 0.6428, 0.9387, 0.8275], ["Zr", 0.4716, 0.4088, 0.3289], ["O", 0.5182, 0.8828, 0.645], ["Zr", 0.0696, 0.4847, 0.5116], ["Zr", 0.9821, 0.5224, 0.221], ["O", 0.371, 0.87, 0.3197], ["Zr", 0.0647, 0.2733, 0.7596], ["O", 0.7935, 0.5989, 0.869], ["O", 0.9643, 0.9763, 0.0753], ["Zr", 0.7422, 0.2518, 0.7281], ["Zr", 0.8755, 0.0386, 0.2809], ["O", 0.2238, 0.5359, 0.0366], ["O", 0.3757, 0.0717, 0.5622], ["O", 0.4007, 0.5016, 0.9008], ["O", 0.0816, 0.6123, 0.3767], ["Zr", 0.8909, 0.8041, 0.0884], ["Zr", 0.1942, 0.0008, 0.5884], ["O", 0.624, 0.4854, 0.4137], ["O", 0.6757, 0.5639, 0.6498], ["La", 0.3001, 0.6751, 0.4108], ["O", 0.2004, 0.5824, 0.594], ["Zr", 0.6446, 0.6743, 0.3227], ["Zr", 0.7993, 0.4194, 0.4024], ["O", 0.9526, 0.9751, 0.8194], ["La", 0.9327, 0.7581, 0.45], ["Zr", 0.6313, 0.7417, 0.6158], ["Zr", 0.4198, 0.8497, 0.1503], ["O", 0.434, 0.6038, 0.6808], ["O", 0.5784, 0.0221, 0.3971], ["O", 0.7411, 0.3308, 0.5612], ["O", 0.4967, 0.5767, 0.2483], ["Zr", 0.1643, 0.7067, 0.0279], ["O", 0.7363, 0.8558, 0.9735], ["O", 0.5607, 0.2344, 0.0468], ["Zr", 0.4519, 0.9247, 0.4764], ["O", 0.1341, 0.4104, 0.2133], ["O", 0.8858, 0.534, 0.5231], ["O", 0.4767, 0.7168, 0.0101], ["O", 0.1718, 0.1153, 0.4526], ["La", 0.3829, 0.7949, 0.7975], ["O", 0.0189, 0.432, 0.6798], ["O", 0.7994, 0.4061, 0.1926], ["O", 0.9174, 0.1834, 0.6911], ["O", 0.4751, 0.9712, 0.8732], ["O", 0.9899, 0.4569, 0.0412], ["O", 0.9775, 0.3858, 0.3673], ["O", 0.0521, 0.203, 0.9336], ["Zr", 0.8142, 0.4536, 0.9913], ["O", 0.592, 0.7957, 0.2046], ["O", 0.2126, 0.2061, 0.1419], ["O", 0.7349, 0.7535, 0.4675], ["O", 0.6176, 0.4837, 0.0007], ["O", 0.2066, 0.9276, 0.7693], ["O", 0.4003, 0.0295, 0.115]]}, "structure_after_r2scan": {"lattice_angstrom": [[11.212, 0.081, -0.046], [0.081, 11.152, -0.062], [-0.046, -0.062, 11.071]], "sites_fractional": [["O", 0.6988, 0.1083, 0.6147], ["Zr", 0.8581, 0.5402, 0.706], ["Zr", 0.1369, 0.251, 0.318], ["O", 0.798, 0.6388, 0.0858], ["Zr", 0.4028, 0.2036, 0.158], ["O", 0.0315, 0.9109, 0.6014], ["O", 0.9569, 0.6911, 0.6876], ["Zr", 0.493, 0.3483, 0.9187], ["O", 0.5166, 0.7324, 0.4646], ["O", 0.17, 0.396, 0.8519], ["Zr", 0.8958, 0.0936, 0.9619], ["O", 0.8024, 0.266, 0.9938], ["O", 0.1732, 0.3434, 0.487], ["O", 0.8259, 0.5913, 0.3147], ["Zr", 0.0532, 0.8184, 0.7751], ["Zr", 0.7081, 0.2454, 0.1549], ["O", 0.7764, 0.212, 0.3391], ["O", 0.36, 0.3712, 0.6779], ["Zr", 0.8649, 0.0096, 0.6403], ["O", 0.0111, 0.7726, 0.945], ["O", 0.7575, 0.8729, 0.6838], ["Zr", 0.6545, 0.6812, 0.9725], ["O", 0.3017, 0.6997, 0.1741], ["O", 0.3973, 0.394, 0.1514], ["O", 0.5596, 0.2509, 0.2753], ["O", 0.7741, 0.0813, 0.1292], ["O", 0.3425, 0.2491, 0.9659], ["O", 0.5857, 0.3408, 0.7625], ["O", 0.867, 0.9985, 0.4577], ["O", 0.3919, 0.4901, 0.4672], ["Zr", 0.1605, 0.3589, 0.0366], ["Zr", 0.2685, 0.5184, 0.7521], ["Zr", 0.3212, 0.2467, 0.5388], ["O", 0.6019, 0.7509, 0.8108], ["O", 0.1906, 0.1748, 0.691], ["O", 0.0113, 0.1427, 0.2609], ["O", 0.3357, 0.259, 0.3399], ["Zr", 0.64, 0.1746, 0.4542], ["O", 0.0316, 0.6886, 0.1538], ["Zr", 0.5218, 0.4613, 0.6102], ["O", 0.5051, 0.2912, 0.5079], ["O", 0.8491, 0.3836, 0.809], ["O", 0.8795, 0.8553, 0.2593], ["O", 0.7461, 0.0898, 0.8399], ["O", 0.2003, 0.6841, 0.8355], ["Zr", 0.4003, 0.564, 0.0862], ["La", 0.2476, 0.0578, 0.9479], ["O", 0.2859, 0.8519, 0.5443], ["O", 0.2686, 0.8584, 0.0122], ["Zr", 0.6425, 0.937, 0.8307], ["Zr", 0.4717, 0.4091, 0.3306], ["O", 0.5237, 0.8885, 0.6495], ["Zr", 0.0697, 0.4877, 0.5094], ["Zr", 0.9804, 0.5252, 0.2188], ["O", 0.375, 0.8689, 0.3213], ["Zr", 0.0605, 0.2773, 0.7598], ["O", 0.785, 0.5939, 0.8667], ["O", 0.9657, 0.9755, 0.0733], ["Zr", 0.7449, 0.2521, 0.7269], ["Zr", 0.8784, 0.04, 0.2786], ["O", 0.222, 0.5367, 0.0391], ["O", 0.3743, 0.0733, 0.5654], ["O", 0.3961, 0.4966, 0.9038], ["O", 0.0802, 0.6158, 0.3768], ["Zr", 0.8906, 0.8029, 0.0842], ["Zr", 0.1935, 0.0048, 0.5909], ["O", 0.6266, 0.4841, 0.4097], ["O", 0.6745, 0.5659, 0.647], ["La", 0.3013, 0.6772, 0.4118], ["O", 0.1997, 0.5838, 0.5946], ["Zr", 0.6437, 0.6702, 0.3239], ["Zr", 0.8014, 0.4177, 0.4004], ["O", 0.9534, 0.9727, 0.8188], ["La", 0.9313, 0.7626, 0.448], ["Zr", 0.635, 0.7442, 0.6165], ["Zr", 0.4191, 0.85, 0.1489], ["O", 0.4307, 0.601, 0.6879], ["O", 0.5764, 0.0224, 0.3997], ["O", 0.743, 0.3311, 0.5601], ["O", 0.491, 0.5771, 0.2526], ["Zr", 0.1657, 0.7083, 0.0294], ["O", 0.7359, 0.8529, 0.9757], ["O", 0.5581, 0.2339, 0.046], ["Zr", 0.4522, 0.9262, 0.4799], ["O", 0.1328, 0.412, 0.2141], ["O", 0.8852, 0.5336, 0.5216], ["O", 0.4719, 0.7143, 0.0067], ["O", 0.1735, 0.1164, 0.4516], ["La", 0.3834, 0.7991, 0.7973], ["O", 0.022, 0.4359, 0.6782], ["O", 0.7963, 0.4028, 0.1903], ["O", 0.9193, 0.1807, 0.691], ["O", 0.4787, 0.9686, 0.8821], ["O", 0.9866, 0.4532, 0.0404], ["O", 0.9785, 0.3852, 0.3661], ["O", 0.0512, 0.2026, 0.9339], ["Zr", 0.8114, 0.4519, 0.9898], ["O", 0.593, 0.7859, 0.1982], ["O", 0.2121, 0.2068, 0.1409], ["O", 0.7344, 0.7526, 0.4651], ["O", 0.6131, 0.4849, 0.003], ["O", 0.2062, 0.9313, 0.7719], ["O", 0.3991, 0.0298, 0.1217]]}, "run_times": ["r²SCAN and HSE06 on the channel's crystal in our DFT code (8 atoms): 8 s on 16 vCPUs (Intel Xeon).", "melt, quench and vibrations of the glass with PET-MAD, 6 runs (103 atoms): 1,222 to 3,414 s each on 4 vCPUs (AMD EPYC, Intel Xeon).", "r²SCAN relaxation of the glass in our DFT code, 6 runs (103 atoms): 112 to 885 s each on 16 vCPUs (AMD EPYC, Intel Xeon).", "levels of the glass in our DFT code, once with HSE06 and twice with dielectric-dependent PBE0, 6 runs (103 atoms): 249 to 346 s each on 16 vCPUs (AMD EPYC, Intel Xeon).", "melt and quench of the insulator on the channel with PET-MAD, 10 runs (283 atoms): 1,343 to 1,985 s each on 16 vCPUs (AMD EPYC).", "r²SCAN relaxation of the stack in our DFT code, 10 runs (379 atoms): 257 to 617 s each on 16 vCPUs (Intel Xeon)."]}